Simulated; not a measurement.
{"formula": "Sc2Hf2Co3", "space_group": "R-3m", "property": "Bader charges", "method": {"name": "r²SCAN, with Bader's analysis of the density", "program": "our DFT code", "known_error": "In our tests on over 100 crystals, our DFT code's and VASP's mean charges of an element differed by 0.01 e in the median, and by about 0.3 e at most, in perchlorates, where our DFT code's match a calculation with all the electrons."}, "notes": ["Sites are numbered by element in the order of the structure's list, and are given only where an element's atoms differ by 0.05 e or more.", "A Bader charge is not an oxidation state: in a salt it's usually smaller, and in an alloy it also counts how the atoms share the space.", "Our own script averages the atoms' charges, and gives any maximum of the density on a bond between two like atoms of a non-metal or metalloid to those atoms.", "Electrons between the atoms, as in an electride, count as an atom's unless the density has a maximum there.", "The values leave out spin–orbit coupling.", "The remaining notes are on the crystal's structure and ground state.", "r²SCAN puts the magnetic metals Cr, Fe and Co too low in energy beside many of their compounds, so one that has been made can seem unstable, most of all where that element is among its competing phases.", "r²SCAN can give a metal moments that are too large, or that the real one lacks, and can choose the wrong order."], "values": {"mean_charges_e": {"Sc": 1.44, "Hf": 1.17, "Co": -1.74}, "charges_of_unlike_sites_e": {"Co1": -1.42, "Co2": -1.9}, "mean_basin_volumes_Å3": {"Sc": 10.9, "Hf": 17.0, "Co": 21.4}}, "structure": {"cell": {"a": 4.437, "c": 21.123}, "sites": [["Sc", "6c", 0, 0, 0.377], ["Hf", "6c", 0, 0, 0.1257], ["Co", "3a", 0, 0, 0], ["Co", "6c", 0, 0, 0.2489]], "relaxed_in": "r²SCAN", "starting_structure": "a calculated one from the Alexandria database"}, "ground_state": {"method": "r²SCAN", "program": "our DFT code", "energy_above_hull_meV_per_atom": 152, "magnetic_order": "antiferromagnetic"}, "run_times": {"this_property": ["Our DFT code, r²SCAN single point with Bader charges (14 atoms, 432 k-points, spin-polarised): 57 s on 16 vCPUs (AMD EPYC)."]}}